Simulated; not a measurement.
{"formula": "Ba3RhPd", "space_group": "P2_1/m", "property": "plasma frequency and Fermi velocity", "method": {"name": "r²SCAN", "program": "The DFT code and BoltzTraP2 26.3.1", "known_error": "In our tests on 28 metals, its plasma frequencies missed the measured ones by 13% in the median and were mostly too high, most of all in the magnets Fe and FeSn, at 1.7 and 2.6 times the measured."}, "notes": ["BoltzTraP2 interpolated the bands from 1268 irreducible k-points. The sums over the Fermi surface are at 300 K, without spin–orbit coupling. The plasma frequency is Drude's, unscreened. All electrons are taken to have one mean free path λ, which isn't calculated. Correlations that make electrons heavier are left out.", "These are the figures of the magnetic order that is given, and can change much with that order."], "caution": "The crystal's structure or ground state is in some doubt; see the notes after the results.", "structure": {"cell": {"a": 8.746, "b": 4.755, "c": 8.993, "beta": 113.35}, "sites": [["Ba", "2e", 0.0901, 0.25, 0.2273], ["Ba", "2e", 0.3052, 0.25, 0.9097], ["Ba", "2e", 0.6429, 0.25, 0.4142], ["Rh", "2e", 0.0326, 0.25, 0.5427], ["Pd", "2e", 0.6528, 0.25, 0.8264]], "relaxed_in": "r²SCAN", "starting_structure": "a calculated one from the Alexandria database"}, "values": {"plasma_frequency_eV": 2.12, "rms_fermi_velocity_1e5_m_per_s": 3.23, "resistivity_times_mean_free_path_1e-16_ohm_m2": 37.3, "lowest_plasma_frequency_eV": 1.83, "highest_plasma_frequency_eV": 2.41, "resistivity_times_mean_free_path_along_best_axis_1e-16_ohm_m2": 30.5, "resistivity_times_mean_free_path_along_worst_axis_1e-16_ohm_m2": 45.1, "spin_polarisation_of_current_percent": 12}, "ground_state": {"method": "r²SCAN", "program": "dft", "energy_above_hull_meV_per_atom": 50, "magnetic_order": "ferromagnetic", "kind_of_order_is_decided_in_this_method": false}, "notes_on_the_results": {"notes": ["The plasma frequency is 2.41 eV along b, 2.10 at 7° from c and 1.83 at 7° from the normal to the bc plane, with a root mean square of 2.12.", "The resistivity times λ is 30.5 × 10⁻¹⁶ Ω m² along b, 39.2 at 9° from [10−1] and 45.1 at 10° from [101], with a harmonic mean of 37.3.", "The mean plasma frequency is 1.59 eV for the majority spin and 1.41 eV for the minority spin, which add in squares. In these sums the two spins have 0.30 and 0.27 states per eV and atom, with root-mean-square velocities of 3.35 and 3.09 × 10⁵ m/s. With one relaxation time, the current's spin polarisation is 12%, in favour of the majority spin.", "The remaining notes are on the crystal's structure and ground state.", "The magnetic order is undecided, since the lowest states are too close to rank with confidence. DFT often gives a metal weak moments that the real one lacks, so this one's may not be real.", "The ground state leaves out spin–orbit coupling, which is strong on Rh, and can change or remove the moments, and with them the order and any gap."]}, "run_times": {"this_property": ["r²SCAN single point with band energies, 8 runs (10 atoms, 288 k-points, spin-polarised): from 37 s (bands at 72 k-points) to 69 s (bands at 634 k-points) on 16 vCPUs (AMD EPYC), summing to 7.6 min.", "BoltzTraP2, band interpolation and Boltzmann transport, 4 runs (10 atoms, 12 bands): from 4 s (72 irreducible k-points) to 11 s (1,268 irreducible k-points) on 4 vCPUs (AMD EPYC), summing to 25 s.", "Together these used 2.0 vCPU-hours."]}}